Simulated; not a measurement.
{"formula": "C9H14Cl6N2O4", "space_group": "P2_1", "property": "Bader charges", "method": {"name": "r²SCAN+rVV10, with Bader's analysis of the density", "program": "our DFT code", "known_error": "In our tests on over 100 crystals, our DFT code's and VASP's mean charges of an element differed by 0.01 e in the median, and by about 0.3 e at most, in perchlorates, where our DFT code's match a calculation with all the electrons."}, "notes": ["Sites are numbered by element in the order of the structure's list, and are given only where an element's atoms differ by 0.05 e or more.", "A Bader charge is not an oxidation state: in a salt it's usually smaller, and in an alloy it also counts how the atoms share the space.", "Our own script averages the atoms' charges, and gives any maximum of the density on a bond between two like atoms of a non-metal or metalloid to those atoms.", "The remaining notes are on the crystal's structure and ground state.", "In a crystal of molecules, the gap in r²SCAN+rVV10 was typically 35 to 45% narrower than by G₀W₀ in our tests."], "values": {"mean_charges_e": {"C": 0.62, "H": 0.2, "O": -1.27, "N": -1.14, "Cl": -0.18}, "charges_of_unlike_sites_e": {"C1": 1.89, "C2": 0.27, "C3": 0.28, "C4": 0.36, "C5": 0.35, "C6": 0.28, "C7": 0.28, "C8": -0.03, "C9": 1.89, "H1": 0.53, "H2": 0.09, "H3": 0.08, "H4": 0.12, "H5": 0.08, "H6": 0.04, "H7": 0.52, "H8": 0.52, "H9": 0.05, "H10": 0.12, "H11": 0.07, "H12": 0.09, "H13": 0.52, "H14": 0.04}, "mean_basin_volumes_Å3": {"C": 6.8, "H": 4.9, "O": 16.8, "N": 10.4, "Cl": 29.6}}, "structure": {"cell": {"a": 6.284, "b": 18.909, "c": 6.79, "beta": 96.23}, "sites": [["C", "2a", 0.1306, 0, 0.153], ["C", "2a", 0.148, 0.5283, 0.3453], ["C", "2a", 0.1458, 0.65, 0.2216], ["C", "2a", 0.2475, 0.9302, 0.2377], ["C", "2a", 0.2563, 0.2232, 0.3173], ["C", "2a", 0.3504, 0.6353, 0.1301], ["C", "2a", 0.354, 0.5128, 0.2574], ["C", "2a", 0.364, 0.4357, 0.2026], ["C", "2a", 0.3622, 0.149, 0.3725], ["H", "2a", -0.0128, 0.6123, 0.4563], ["H", "2a", 0.0053, 0.6386, 0.117], ["H", "2a", 0.0083, 0.5155, 0.2413], ["H", "2a", 0.1412, 0.4982, 0.4808], ["H", "2a", 0.1408, 0.7052, 0.268], ["H", "2a", 0.2365, 0.4219, 0.087], ["H", "2a", 0.2559, 0.6162, 0.509], ["H", "2a", 0.2418, 0.5452, -0.0313], ["H", "2a", 0.3452, 0.4037, 0.3329], ["H", "2a", 0.3552, 0.6655, 0.9944], ["H", "2a", 0.4917, 0.6482, 0.2318], ["H", "2a", 0.4911, 0.5279, 0.3624], ["H", "2a", 0.5092, 0.5494, 0.02], ["H", "2a", 0.5172, 0.4222, 0.1519], ["O", "2a", 0.0531, 0.5087, 0.7991], ["O", "2a", 0.2285, 0.0359, 0.0387], ["O", "2a", 0.2621, 0.1099, 0.4774], ["O", "2a", 0.4572, 0.6403, 0.6824], ["N", "2a", 0.1327, 0.6041, 0.3977], ["N", "2a", 0.3654, 0.5591, 0.0788], ["Cl", "2a", 0.0285, 0.7193, 0.7174], ["Cl", "2a", 0.1631, 0.9017, 0.4654], ["Cl", "2a", 0.1759, 0.8627, 0.0546], ["Cl", "2a", 0.3371, 0.2778, 0.529], ["Cl", "2a", 0.3473, 0.2608, 0.1028], ["Cl", "2a", 0.4711, 0.4412, 0.7331]], "relaxed_in": "r²SCAN+rVV10", "starting_structure": "a measured one from the Crystallography Open Database"}, "ground_state": {"method": "r²SCAN+rVV10", "program": "our DFT code", "energy_above_hull_meV_per_atom": 232, "magnetic_order": "none"}, "notes_on_the_results": {"notes": ["The remaining notes are on the crystal's structure and ground state.", "Its volume ends 8% smaller than in the measured structure from which it began. The calculation leaves out thermal and zero-point expansion."]}, "run_times": {"this_property": ["Our DFT code, r²SCAN+rVV10 single point with Bader charges (70 atoms, 60 k-points): 76 s on 16 vCPUs (Intel Xeon)."]}}